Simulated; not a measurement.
{"formula": "Ni2Pt2Cu", "space_group": "Immm", "property": "magnetic ground state among collinear orders", "method": {"name": "r²SCAN", "program": "dft", "known_error": "On metals of V to Ni other than oxides and halides in our tests, it told rightly whether a magnet has a net moment or is an antiferromagnet in 82 of 96, made strong magnets' net moments 14% too large on average, and gave moments to 13 of 22 that have no magnetic order. Its competing phases and elements may have used any of our builds. Put on one zero, their energies agreed within 0.13 meV per atom in nine of ten, but about one magnetic run in fifty ended in another state."}, "notes": ["The moments are spins alone, and a site's is that within a sphere whose radius is about 0.4 of its atom's shortest bond.", "The values with spin–orbit coupling rest on a further run, with no atom moved and the spins started along c. All the others leave it out.", "Moments that are too large can reverse the polarisation's sign, as they do in iron.", "In our tests r²SCAN made most magnetic metals' net moments too large, a few by over half. A weak moment can be several times too large, and even a large one may not be real."], "caution": "Some of these results are doubtful; see the notes after them.", "values": {"magnetic_order": "ferromagnetic", "kind_of_order_is_decided_in_this_method": true, "net_moment_μB_per_formula_unit": 2.08, "magnetisation_T": 0.37, "site_moments_μB": {"Ni": 0.88, "Pt": 0.25}, "spin_polarisation_at_fermi_level_percent": -53, "with_spin_orbit": {"sizes_of_spin_moments_μB": {"Ni": 0.85, "Pt": 0.22}, "net_spin_moment_μB_per_formula_unit": 1.99}, "without_it_on_the_same_k_points": {"sizes_of_spin_moments_μB": {"Ni": 0.87, "Pt": 0.24}, "net_spin_moment_μB_per_formula_unit": 2.05}, "list_of_orders": [{"order": "parallel spins", "energy_meV_per_magnetic_atom": 0}, {"order": "spins opposed in none of the Ni–Ni pairs at 2.48 Å, none at 2.67 Å, none at 3.69 Å and all at 4.68 Å (0.1 μB on Pt)", "energy_meV_per_magnetic_atom": 6.0}, {"order": "spins opposed in none of the Ni–Ni pairs at 2.48 Å, half at 2.67 Å, half at 3.69 Å and 1/4 at 4.68 Å (0.1 μB on Pt)", "energy_meV_per_magnetic_atom": 48}, {"order": "spins opposed in none of the Ni–Ni pairs at 2.48 Å, none at 2.67 Å, all at 3.69 Å and half at 4.68 Å (no moment on Pt)", "energy_meV_per_magnetic_atom": 49}, {"order": "spins opposed in all of the Ni–Ni pairs at 2.48 Å, none at 2.67 Å, none at 3.69 Å and none at 4.68 Å", "energy_meV_per_magnetic_atom": 63}]}, "structure": {"cell": {"a": 2.673, "b": 3.691, "c": 13.116}, "sites": [["Ni", "4i", 0, 0, 0.4056], ["Pt", "4i", 0, 0, 0.1911], ["Cu", "2a", 0, 0, 0]], "relaxed_in": "r²SCAN", "starting_structure": "a calculated one from the Alexandria database"}, "ground_state": {"method": "r²SCAN", "program": "dft", "energy_above_hull_meV_per_atom": 94}, "notes_on_the_results": {"notes": ["By their coarse meshes of k-points, the list's energies can be several meV off.", "The polarisation is averaged over about 0.1 eV, and is negative since it favours the minority spin.", "This is the lowest state found from 12 collinear starts. The list's distances and energies, per Ni, are from rougher runs with fewer k-points, on the structure relaxed from parallel spins. With the two compared states relaxed and with the full k-points, the best other state lies 4.8 meV per Ni higher. The list leaves out further states, from +51 up."]}}